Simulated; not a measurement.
{"formula": "MnPO3F·2H2O", "space_group": "P-1", "property": "band gap and magnetic moments under pressure", "method": {"name": "r²SCAN+U+rVV10 (U = 1.7 eV on Mn), from cells of slightly less and more volume with the shape and atoms relaxed, at 0 K", "program": "dft", "known_error": "In our tests of r²SCAN on nine mostly stiff crystals without moments, the gap's dE/d ln V was on average 1.0 eV from the measured one and its dE/dP 7 meV per GPa, though a soft crystal's error per GPa can be many times that, and those tests say nothing of a magnet's slopes."}, "notes": ["Its molecules, chains or layers are only weakly bound to one another, so the modulus, and any slope per GPa, is rough.", "The remaining notes are on the crystal's structure and ground state.", "In our tests on oxides of divalent Mn or Ni, the gap in r²SCAN with a U was mostly too narrow, by up to 1.8 eV.", "r²SCAN+U+rVV10 can choose the wrong magnetic order, or give one to a crystal that really has none."], "caution": "Some of these results are doubtful; see the notes after them.", "structure": {"cell": {"a": 5.436, "b": 5.663, "c": 7.891, "alpha": 80.63, "beta": 75.77, "gamma": 71.15}, "sites": [["Mn", "2i", 0.0288, 0.2987, 0.1799], ["H", "2i", 0.2223, 0.5768, 0.4689], ["H", "2i", 0.2334, 0.8397, 0.4803], ["H", "2i", 0.2843, 0.6687, 0.185], ["H", "2i", 0.4691, 0.3926, 0.1965], ["P", "2i", 0.3524, 0.0859, 0.7992], ["O", "2i", 0.1967, 0.6947, 0.5536], ["O", "2i", 0.2057, 0.316, 0.8995], ["O", "2i", 0.2549, 0.86, 0.8679], ["O", "2i", 0.2855, 0.499, 0.2343], ["O", "2i", 0.3482, 0.9725, 0.2346], ["F", "2i", 0.2793, 0.1687, 0.6117]], "relaxed_in": "r²SCAN+U+rVV10 (U = 1.7 eV on Mn)", "starting_structure": "a calculated one from the Materials Project"}, "values": {"gap_slope_with_pressure_meV_per_GPa": -14.3, "gap_slope_with_log_volume_eV": 0.58, "least_direct_gap_slope_with_log_volume_eV": 0.64, "log_moment_slope_with_log_volume": 0.01, "hydrostatic_bulk_modulus_GPa": 40.7}, "ground_state": {"method": "r²SCAN+U+rVV10", "program": "dft", "energy_above_hull_meV_per_atom": 10, "band_gap_eV": 4.2, "magnetic_order": "antiferromagnetic"}, "notes_on_the_results": {"notes": ["With 2% less and more volume (steps of 0.02 in ln V), and the shape and atoms relaxed, in the same magnetic order, the pressure changes by +0.89 and −0.73 GPa, which is a bulk modulus of 40.7 GPa. Each 1% of volume changes a by 0.30%, b by 0.01% and c by 0.67%, and the angles too.", "The r²SCAN+U+rVV10 gap changes by −13 meV when squeezed and by +10 meV when stretched, so dE/d ln V is 0.58 eV and dE/dP is −14.3 meV per GPa.", "The least direct gap changes by −14 meV when squeezed and by +12 meV when stretched, so its dE/d ln V is 0.64 eV and its dE/dP is −15.7 meV per GPa.", "The integral of the spin density's size, which is 0.42 μB per atom, changes by −0.02% when squeezed and by +0.02% when stretched, so d ln m/d ln V is 0.01.", "A slope of under 1 eV in the volume is within the method's error, so even its sign is unsure."]}, "run_times": {"this_property": ["r²SCAN+U+rVV10 relaxation in a fixed cell, 9 runs (48 atoms, 96 k-points, spin-polarised): from 60 s (3 steps) to 2.4 min (7 steps) on 16 vCPUs (AMD EPYC), summing to 14 min.", "r²SCAN+U+rVV10 single point with band energies, 3 runs (48 atoms, 96 k-points, spin-polarised): from 50 s to 75 s (both of those: bands at 49 k-points) on 16 vCPUs (AMD EPYC), summing to 3.3 min.", "Together these used 4.7 vCPU-hours."]}}